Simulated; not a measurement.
{"formula": "NbNiGe", "space_group": "Pnma", "property": "orbital make-up of the electronic states", "method": {"name": "r²SCAN, with Löwdin's projections of the states", "program": "our DFT code", "known_error": "In our tests on 61 crystals, our DFT code and VASP agreed within 0.05 eV on a centre and 1 point on a share nine times in ten, but another choice of orbitals often changes a share by 10 to 60% of itself, and typically moves a centre by 0.1 eV, or by 0.3 for an early metal's d and 0.7 for a metal's p."}, "notes": ["Our DFT code projects the states on free atoms' orbitals, made orthogonal by Löwdin's method, and our own script averages over energy, so counts and shares are approximate.", "A shell's centre is the mean energy of the middle 80% of its filled states, over all its element's atoms, and its marks are the means around their 10% and 90% points. Its count includes its share of the bonds, so a formally empty shell has one too.", "Energies are from the Fermi level, and states are counted down to −12 eV, or −17 for Nb 4d, Ge 4s and Ge 4p. A shell may have gaps between its marks, so its centre is a mean and needn't be a level. Weight in a distant band can pull a mark far out, and the centre too.", "Densities of states are of both spins, and are converged to about 5%, except beside narrow peaks and in dips. Those at the Fermi level are averaged over about 0.1 eV, so beside a steep edge they take in its tail.", "The rest of the states lies in shells that aren't named, such as most elements' outer s, or in no orbital, as between the atoms. Most metals' empty p shells aren't projected on, so their neighbours' counts and shares take in part of that weight."], "structure": {"cell": {"a": 6.295, "b": 3.756, "c": 7.173}, "sites": [["Nb", "4c", 0.0168, 0.25, 0.1768], ["Ni", "4c", 0.1592, 0.25, 0.5704], ["Ge", "4c", 0.2826, 0.25, 0.8847]], "relaxed_in": "r²SCAN", "starting_structure": "a calculated one from the Materials Project"}, "values": {"filled_shells": {"Nb 4d": {"electrons_per_atom": 4.3, "centre_eV": -2.59, "lower_mark_eV": -6.5, "upper_mark_eV": -0.5}, "Ni 3d": {"electrons_per_atom": 8.9, "centre_eV": -2.32, "lower_mark_eV": -4.0, "upper_mark_eV": -0.9}, "Ge 4s": {"electrons_per_atom": 1.3, "centre_eV": -9.9, "lower_mark_eV": -11.0, "upper_mark_eV": -6.5}, "Ge 4p": {"electrons_per_atom": 3.1, "centre_eV": -4.02, "lower_mark_eV": -6.0, "upper_mark_eV": -1.5}}, "states_at_the_fermi_level_per_eV_per_atom": 0.55, "mean_states_per_eV_per_atom_in_ranges_from_the_fermi_level": {"−1.5 to 0 eV": 0.78, "−0.3 to 0 eV": 0.68, "0 to 0.3 eV": 0.51, "0 to 1.5 eV": 0.56}, "shares_at_the_fermi_level_percent": {"Nb 4d": 50, "Ni 3d": 37, "Ge 4p": 9, "Ge 4s": 1, "the rest": 4}, "states_at_the_fermi_level_per_eV_per_atom_of_its_element": {"Nb 4d": 0.82, "Ni 3d": 0.61, "Ge 4s": 0.01, "Ge 4p": 0.14}}, "ground_state": {"method": "r²SCAN", "program": "our DFT code", "energy_above_hull_meV_per_atom": 0, "magnetic_order": "none"}, "notes_on_the_results": {"notes": ["Within 1.5 eV of the Fermi level the density of states, per eV and atom and averaged over about 0.1 eV, is highest (1.06) at −0.85 eV. Within 1.5 eV of the Fermi level it is lowest (0.25) at +0.70 eV."]}, "run_times": {"this_property": ["Our DFT code, r²SCAN single point with density of states (12 atoms, 300 k-points, 1,782-point k-mesh for the density of states): 28 s on 16 vCPUs (AMD EPYC)."]}}